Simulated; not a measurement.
{"formula": "LaMnGa3", "space_group": "I-4m2", "property": "magnetocrystalline anisotropy and orbital moments", "method": {"name": "r²SCAN with spin–orbit coupling, in the projected form, by second variation, summed by tetrahedra", "program": "dft", "known_error": "On 20 ferromagnetic metals in our tests, given their measured structures and orders, it had the measured easy direction for 16 and the anisotropy constant within a factor of two for 10, but another order can reverse its sign. r²SCAN has no unique form for spins that can tilt. On 60 random magnets with small cells, in the DFT code but with smearing, older PAW data and coarser k-meshes, the spin–orbit part in its multicollinear form, which we trust less, differed from the projected form's by a median of 21%, and had the other sign for 6. In the projected form, second variation came within 10% of self-consistent runs for 56 of the 58 of those that had both."}, "notes": ["The anisotropy is for 0 K, and includes the dipolar energy. We haven't tested the orbital moments against measurements.", "An element's sites are numbered as they come in the structure.", "The remaining notes are on the crystal's structure and ground state.", "r²SCAN can give a metal moments that are too large, or that the real one lacks, and can choose the wrong order."], "structure": {"cell": {"a": 4.268, "c": 10.99}, "sites": [["La", "2a", 0, 0, 0], ["Mn", "2c", 0, 0.5, 0.25], ["Ga", "2d", 0, 0.5, 0.75], ["Ga", "4e", 0, 0, 0.3848]], "relaxed_in": "r²SCAN", "starting_structure": "a calculated one from the Alexandria database"}, "values": {"anisotropy_constant_MJ_per_m3": -0.16, "anisotropy_energy_meV_per_magnetic_atom": -0.1, "easy_plane_at_right_angles_to": "c", "direction_is_clear_of_the_k_point_error": true, "field_that_turns_it_out_of_the_plane_T": 0.9, "spin_magnetisation_T": 0.46, "orbital_moments_μB": {"spins along c": {"Mn": 0.01, "Ga2": -0.002}, "spins along a": {"Mn": 0.007, "Ga2": -0.001}}}, "ground_state": {"method": "r²SCAN", "program": "dft", "energy_above_hull_meV_per_atom": 7, "magnetic_order": "ferromagnetic"}, "notes_on_the_results": {"notes": ["Spin–orbit coupling is added to the collinear state by second variation. In r²SCAN the spin moments within atomic spheres are Mn 3.86, Ga2 −0.05 μB.", "The spins lie in the plane at right angles to c. Along c they cost 0.102 meV per magnetic atom more, so K = −0.164 MJ/m³, to within about 0.035 from the k-points and how they are summed.", "In meV per magnetic atom, the energy along a less that along c is made of −0.075 from spin–orbit coupling in second variation with smearing, −0.005 from removing the smearing and −0.023 from the dipolar fields between the atoms (without a sample's shape). Half the change in each element's spin–orbit energy is La −0.051, Mn −0.024, Ga +0.003. That splits what two elements cause together equally between them, and would add up to the first part if second order were exact.", "Orbital moments are means over a site's atoms, projected on orthogonalised (Löwdin) atomic orbitals, in second variation, and positive where parallel to the atom's spin.", "As a magnet it has no easy axis, and so no magnetic hardness.", "The dipolar part is summed over the spin density of the run without spin–orbit coupling. It leaves out each atom's field on itself, taking an atom to be all the points that lie nearest to it.", "In its projected form, r²SCAN sees the spin density only along the direction that is being tested, so a tilt of the spins away from that direction has no exchange field.", "The finest k-mesh has 3,456 points. The directions' energies are summed on it by tetrahedra, which have no smearing but converge more slowly with the k-mesh. The density, the spin and orbital moments and the elements' shares have a Gaussian smearing of 0.1 eV. The PAW data and the cutoff, of 528 eV, are the defaults of the DFT code."]}, "run_times": {"this_property": ["r²SCAN single point (5 atoms, 432 k-points, spin-polarised): 30 s on 4 vCPUs (Intel Xeon).", "NumPy and SciPy, dipolar sum over the spin density: 4 s on 4 vCPUs (Intel Xeon).", "r²SCAN single point with force-theorem magnetic anisotropy, continued from the converged state (5 atoms, 432 k-points, 3,456-point k-mesh for the non-self-consistent bands, spin-polarised): 3.5 min on 4 vCPUs (Intel Xeon).", "Together these used 16 vCPU-minutes."]}}